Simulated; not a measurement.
{"formula": "Li2CaNpSe4", "space_group": "P2/m", "property": "effective masses", "method": {"name": "r²SCAN without spin–orbit coupling or phonons, as the bare bands' conductivity masses, averaged over each edge's carriers at 300 K", "program": "The DFT code and BoltzTraP2 26.3.1", "known_error": "We have no test on magnets or on bands as narrow as its electrons', whose masses depend strongly on the functional, and whose real carriers often hop as small polarons."}, "notes": ["A carrier's mass is the harmonic mean over directions.", "The distance to the next band is the least at one k-point, among the states within 0.1 eV of the edge.", "The moments are held in their order, which a real crystal may have lost at 300 K. Another order, even of nearly the same energy, can halve or double a heavy mass.", "Values are capped at 50 mₑ. A heavier mass is only rough, and the interpolation's noise can make it far too light.", "In reality an actinide's 5f bands are much changed by spin–orbit coupling and by correlation, which are left out, so the figures for any edge that is made of them are only a rough guide.", "The remaining notes are on the crystal's structure and ground state.", "A partly filled 5f shell has several states in r²SCAN, and a calculation can end in one that is up to 0.1 eV per atom above the lowest, with another gap and another ranking of the magnetic orders.", "The ground state's moments on neptunium are the spins alone, without the orbital moments that spin–orbit coupling brings. The real moments on neptunium, and their order, may be quite different, or they may vanish.", "r²SCAN puts the filled 5f levels of neptunium too high and the empty ones too low, so the real gap may be much wider than r²SCAN's.", "With spin–orbit coupling a gap in r²SCAN is usually too narrow, so it needn't be nearer the real one than the gap without.", "r²SCAN can choose the wrong magnetic order, or give one to a crystal that really has none."], "caution": "Some of these results are doubtful; see the notes after them.", "structure": {"cell": {"a": 6.864, "b": 4.129, "c": 7.107, "beta": 109.56}, "sites": [["Li", "1a", 0, 0, 0], ["Li", "1f", 0, 0.5, 0.5], ["Ca", "1e", 0.5, 0.5, 0], ["Np", "1g", 0.5, 0, 0.5], ["Se", "2m", 0.2493, 0, 0.7375], ["Se", "2n", 0.2464, 0.5, 0.2581]], "relaxed_in": "r²SCAN", "starting_structure": "a calculated one from the Alexandria database"}, "values": {"electron_mass_mₑ": 9.2, "electron_masses_by_direction_mₑ": {"along b": 4.0, "at 7° from [10−1]": 17, "at 9° from [101]": "over 50"}, "electron_density_of_states_mass_mₑ": 9.1, "effective_density_of_conduction_states_at_300_K_per_cm3": 6.9e+20, "distance_to_the_next_conduction_band_of_its_spin_eV": 0.0, "hole_mass_mₑ": 1.8, "hole_masses_by_direction_mₑ": {"along b": 0.7, "along [101]": 4.7, "along [10−1]": "over 50"}, "hole_density_of_states_mass_mₑ": 3.3, "effective_density_of_valence_states_at_300_K_per_cm3": 1.5e+20, "distance_to_the_next_valence_band_of_its_spin_eV": 0.0}, "ground_state": {"method": "r²SCAN", "program": "dft", "energy_above_hull_meV_per_atom": 14, "magnetic_order": "antiferromagnetic"}, "notes_on_the_results": {"notes": ["Electrons: 3.98 mₑ along b, 17.2 at 7° from [10−1] and 65 at 9° from [101], with a harmonic mean of 9.23. Their density-of-states mass, with all bands and valleys, is 9.08 mₑ. At the edge's own wavevector, the next band of its spin lies 0.07 eV higher. Among the states within 0.1 eV of the edge, that vertical distance falls to zero.", "Holes: 0.70 mₑ along b, 4.69 along [101] and 51 along [10−1], with a harmonic mean of 1.81. Their density-of-states mass, with all bands and valleys, is 3.31 mₑ. At the edge's own wavevector, the next band of its spin lies 0.38 eV lower. Among the states within 0.1 eV of the edge, that vertical distance falls to zero.", "The gap of these bands, 1.08 eV, is well under HSE06's, 1.94, so their edges may be other states than the real ones, or have other shapes.", "The magnetic cell is twice as large as the crystal's primitive cell. That folds the bands, so the next band can be the same one, brought from another wavevector."]}, "run_times": {"this_property": ["r²SCAN single point with band energies, 6 runs (16 atoms, 112 k-points, spin-polarised): from 3.2 min (bands at 1 k-point) to 6.7 min (bands at 320 k-points) on 16 vCPUs (Intel Xeon), summing to 30 min.", "BoltzTraP2, band interpolation and Boltzmann transport (16 atoms, 16 bands, 542 irreducible k-points): 9 s on 4 vCPUs (Intel Xeon).", "Together these used 7.9 vCPU-hours."]}}